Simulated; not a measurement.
{"formula": "Mn2O(PO4)", "space_group": "C2/c", "property": "refractive index and optical absorption", "method": {"name": "r²SCAN+U by independent particles, moved to HSE06's gap, without excitons, local fields, phonons or spin–orbit coupling", "program": "dft", "known_error": "We have no test on magnets, and in our tests on 54 other crystals with direct gaps over 1.2 eV, it missed the refractive index measured below the gap by 3% on average."}, "notes": ["The onsets share the error of HSE06's gap. In our tests on 44 magnetic insulators of 3d metals, HSE06 missed the measured gap, mostly an edge of absorption, by 0.7 eV on average, and was usually too wide.", "The remaining notes are on the crystal's structure and ground state.", "In our tests on oxides, the gap in r²SCAN with a U missed measured ones by 0.5 eV on average, and was about as often too wide as too narrow.", "r²SCAN+U can choose the wrong magnetic order, or give one to a crystal that really has none."], "caution": "Some of these results are doubtful; see the notes after them.", "structure": {"cell": {"a": 13.101, "b": 6.63, "c": 9.741, "beta": 121.43}, "sites": [["Mn", "8f", 0.0407, 0.2468, 0.481], ["Mn", "8f", 0.1341, 0.1042, 0.8323], ["P", "8f", 0.1816, 0.4157, 0.3109], ["O", "8f", 0.0141, 0.0931, 0.8842], ["O", "8f", 0.0817, 0.4868, 0.1456], ["O", "8f", 0.1348, 0.2277, 0.3541], ["O", "8f", 0.2068, 0.1401, 0.6967], ["O", "8f", 0.2138, 0.4186, 0.9377]], "relaxed_in": "r²SCAN+U (U = 1.7 eV on Mn)", "starting_structure": "a calculated one from the Materials Project"}, "values": {"refractive_index_at_long_wavelengths": 2.04, "electronic_permittivity": 4.2, "refractive_index_at_589_nm": 2.61, "refractive_index_at_589_nm_by_polarisation": {"at 9° from b": 1.92, "at 49° from a": 2.24, "at 17° from c": 3.67}, "birefringence_at_long_wavelengths": 0.515, "birefringence_at_589_nm": 1.756, "abbe_number": null, "onset_of_direct_absorption_at_1_per_μm_eV": 1.9, "onset_above_band_gap_eV": 0.04, "onset_of_direct_absorption_at_10_per_μm_eV": 2.14, "direct_absorption_at_589_nm_per_μm": 5.5, "efficiency_of_an_ideal_solar_cell_0.5_μm_thick_by_direct_absorption_percent": 24.5}, "ground_state": {"method": "r²SCAN+U", "program": "dft", "energy_above_hull_meV_per_atom": 5, "magnetic_order": "antiferromagnetic"}, "notes_on_the_results": {"notes": ["Every transition is moved up by 1.05 eV, which makes the least direct gap 1.87 eV, as in HSE06. That is also its band gap.", "The transition across r²SCAN+U's least direct gap is forbidden or nearly so: its Kane energy 2|p|²/m is under 0.01 eV. No transition at that point up to 3.0 eV higher has a mean Kane energy of 1 eV.", "Some polarisation reaches 1 per μm at 1.87 eV, and at 2.26 eV all of them do, a spread of 0.39 eV. The first polarisation lies at 5° from c and the last at 52° from a, 80° apart.", "Up to 9 eV, the mean ε₂, smoothed by 0.1 eV, has peaks of 4.0 at 2.2 eV, 2.0 at 3.7 eV and 0.96 at 5.5 eV.", "Light of 589 nm lies above the direct gap, so the index there is the real part of a complex one, which we haven't tested and which can change fast with the wavelength. The mean index doesn't rise from 656 nm to 486, where it is 2.44 and 1.86, so it has no Abbe number.", "The mean indices, the absorption, its onsets and the efficiency are from n and k averaged over the three principal polarisations, whose permittivities are the eigenvalues of the complex tensor. The electronic permittivity is the mean of those eigenvalues in the static limit, and so needn't be the mean index squared. At 589 nm the three polarisations have indices of 1.92, 2.24 and 3.67, and coefficients 4πk/λ of 0.78, 0.61 and 15 per μm. The onsets that are given for single polarisations are for linear ones, which needn't be these. Where the polarisations differ much, a real film or powder can be far from their mean, depending on its grains' size and orientation.", "Sunlight (AM1.5G) offers 17.8 mA/cm² above the band gap of 1.87 eV, of which a film 500 nm thick on a mirror, with no reflection at its front, absorbs 17.0. With only the radiative loss of a perfect absorber with that gap, a film's efficiency would be 24.5%. That is as uncertain as the absorption near the edge.", "The shift exceeds the gap that it corrects, so the strength of the absorption near the edge is uncertain. Where that absorption is strong, the index is uncertain too, even at long wavelengths. In a magnet one shift for all transitions is crude, and those within an ion's own shell, which colour many such crystals, are missing."]}, "run_times": {"this_property": ["HSE06 single point with band energies (64 atoms, 8 k-points, bands at 6 k-points, spin-polarised): 1.8 min on 32 vCPUs (AMD EPYC).", "r²SCAN+U single point with independent-particle optics (64 atoms, 72 k-points, 506 bands, k·p interpolation between the k-points, spin-polarised): 7.8 min on 16 vCPUs (AMD EPYC).", "r²SCAN+U single point with independent-particle optics (64 atoms, 72 k-points, 1 k-point for the optics, 158 empty bands, spin-polarised): 11 min on 16 vCPUs (Intel Xeon).", "Together these used 5.9 vCPU-hours."]}}